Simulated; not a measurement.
{"formula": "SrLa2AlO", "space_group": "P4/mmm", "property": "orbital make-up of the electronic states", "method": {"name": "r²SCAN+rVV10, with Löwdin's projections of the states", "program": "our DFT code", "known_error": "In our tests on 61 crystals, our DFT code and VASP agreed within 0.05 eV on a centre and 1 point on a share nine times in ten, but another choice of orbitals often changes a share by 10 to 60% of itself, and typically moves a centre by 0.1 eV, or by 0.3 for an early metal's d and 0.7 for a metal's p."}, "notes": ["Our DFT code projects the states on free atoms' orbitals, made orthogonal by Löwdin's method, and our own script averages over energy, so counts and shares are approximate.", "A shell's centre is the mean energy of the middle 80% of its filled states, over all its element's atoms, and its marks are the means around their 10% and 90% points. Its count includes its share of the bonds, so a formally empty shell has one too.", "What a shell has below the lowest energy that is counted, as in the 2s bands of N, O and F, is left out, so its count can be short.", "Energies are from the Fermi level, and states are counted down to −12 eV. A shell may have gaps between its marks, so its centre is a mean and needn't be a level. Weight in a distant band can pull a mark far out, and the centre too.", "Densities of states are of both spins, and are converged to about 5%, except beside narrow peaks and in dips. Those at the Fermi level are averaged over about 0.1 eV, so beside a steep edge they take in its tail.", "The rest of the states lies in shells that aren't named, such as most elements' outer s, or in no orbital, as between the atoms. Most metals' empty p shells aren't projected on, so their neighbours' counts and shares take in part of that weight.", "The empty d shell of Sr is projected on for the shares, and not for the counts.", "The d shells of Sr and La are wide enough to take in part of the neighbours' states, so their weight in the filled states and at the Fermi level can be too high.", "The f shell of La is empty in the free atom, so its count is mixed in from other states, and its weight in the filled states and at the Fermi level depends much on the projection."], "values": {"filled_shells": {"La 5d": {"electrons_per_atom": 2.1, "centre_eV": -1.8, "lower_mark_eV": -5.4, "upper_mark_eV": -0.3}, "La 4f": {"electrons_per_atom": 0.1, "centre_eV": -2.53, "lower_mark_eV": -5.5, "upper_mark_eV": -0.3}, "Al 3p": {"electrons_per_atom": 2.6, "centre_eV": -1.2, "lower_mark_eV": -2.0, "upper_mark_eV": -0.5}, "O 2p": {"electrons_per_atom": 4.9, "centre_eV": -5.33, "lower_mark_eV": -6.1, "upper_mark_eV": -4.6}}, "states_at_the_fermi_level_per_eV_per_atom": 0.4, "mean_states_per_eV_per_atom_in_ranges_from_the_fermi_level": {"−1.5 to 0 eV": 0.71, "−0.3 to 0 eV": 0.37, "0 to 0.3 eV": 0.48, "0 to 1.5 eV": 1.01}, "shares_at_the_fermi_level_percent": {"La 5d": 69, "Sr 4d": 18, "La 4f": 7, "Al 3p": 2, "O 2p": 1, "the rest": 4}, "states_at_the_fermi_level_per_eV_per_atom_of_its_element": {"Sr 4d": 0.35, "La 5d": 0.69, "La 4f": 0.068, "Al 3p": 0.045, "O 2p": 0.013}}, "structure": {"cell": {"a": 5.045, "c": 5.056}, "sites": [["Sr", "1a", 0, 0, 0], ["La", "2e", 0, 0.5, 0.5], ["Al", "1c", 0.5, 0.5, 0], ["O", "1b", 0, 0, 0.5]], "relaxed_in": "r²SCAN+rVV10", "starting_structure": "a calculated one from the Alexandria database"}, "ground_state": {"method": "r²SCAN+rVV10", "program": "our DFT code", "energy_above_hull_meV_per_atom": 42, "magnetic_order": "none"}, "notes_on_the_results": {"notes": ["Within 1.5 eV of the Fermi level the density of states, per eV and atom and averaged over about 0.1 eV, is highest (1.80) at the upper end of that range. Within 1.5 eV of the Fermi level it is lowest (0.36) at −0.20 eV."]}, "run_times": {"this_property": ["Our DFT code, r²SCAN+rVV10 single point with density of states, 2 runs (5 atoms, 7×7×7 k-mesh, 13×13×13 k-mesh for the density of states): 25 to 29 s each on 4 vCPUs (AMD EPYC).", "Of these, the runs added for the analysis of the shells (methods run: r²SCAN+rVV10) used 1.7 vCPU-minutes.", "Of these, the runs added for the analysis of the Fermi level (methods run: r²SCAN+rVV10) used 1.9 vCPU-minutes.", "A calculation may also rest on runs that weren't added for it."]}}